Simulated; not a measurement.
{"formula": "Hf3Zr2TaN6", "space_group": "C2/m", "property": "plasma frequency and Fermi velocity", "method": {"name": "r²SCAN", "program": "The DFT code and BoltzTraP2 26.3.1", "known_error": "In our tests on 28 metals, its plasma frequencies missed the measured ones by 13% in the median and were mostly too high, most of all in the magnets Fe and FeSn, at 1.7 and 2.6 times the measured."}, "notes": ["BoltzTraP2 interpolated the bands from 3312 irreducible k-points. The sums over the Fermi surface are at 300 K, without spin–orbit coupling. The plasma frequency is Drude's, unscreened. All electrons are taken to have one mean free path λ, which isn't calculated. Correlations that make electrons heavier are left out."], "values": {"plasma_frequency_eV": 6.95, "rms_fermi_velocity_1e5_m_per_s": 8.18, "resistivity_times_mean_free_path_1e-16_ohm_m2": 8.83, "lowest_plasma_frequency_eV": 6.32, "highest_plasma_frequency_eV": 7.3, "resistivity_times_mean_free_path_along_best_axis_1e-16_ohm_m2": 8.07, "resistivity_times_mean_free_path_along_worst_axis_1e-16_ohm_m2": 10.1}, "structure": {"cell": {"a": 5.532, "b": 9.576, "c": 5.554, "beta": 109.29}, "sites": [["Hf", "2a", 0, 0, 0], ["Hf", "4g", 0, 0.3342, 0], ["Zr", "4h", 0, 0.1662, 0.5], ["Ta", "2d", 0, 0.5, 0.5], ["N", "4i", 0.2561, 0, 0.7598], ["N", "8j", 0.2488, 0.1657, 0.242]], "relaxed_in": "r²SCAN", "starting_structure": "a calculated one from the Alexandria database"}, "ground_state": {"method": "r²SCAN", "program": "dft", "energy_above_hull_meV_per_atom": 101, "magnetic_order": "none"}, "notes_on_the_results": {"notes": ["The plasma frequency is 7.30 eV at 7° from a, 7.20 along b and 6.32 at 7° from the normal to the ab plane, with a root mean square of 6.95. On their own k-mesh, these sums have 0.32 states per eV and atom at the Fermi level.", "The resistivity times λ is 8.07 × 10⁻¹⁶ Ω m² along a, 8.55 along b and 10.1 normal to the ab plane, with a harmonic mean of 8.83."]}, "run_times": {"this_property": ["r²SCAN single point with band energies, 9 runs (12 atoms, 288 k-points): from 12 s (bands at 165 k-points) to 27 s (bands at 1,104 k-points) on 16 vCPUs, summing to 3.2 min.", "BoltzTraP2, band interpolation and Boltzmann transport, 3 runs (12 atoms): from 15 s (6 bands, 165 irreducible k-points) to 22 s (6 bands, 1,106 irreducible k-points) on 4 vCPUs (AMD EPYC), summing to 55 s.", "BoltzTraP2, band interpolation and Boltzmann transport (12 atoms, 7 bands, 3,312 irreducible k-points): 33 s on 32 vCPUs (AMD EPYC).", "Together these used 73 vCPU-minutes."]}}